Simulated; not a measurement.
{"formula": "Cs2Se5", "space_group": "P2_12_12_1", "property": "electric field gradients and quadrupole couplings", "method": {"name": "r²SCAN+rVV10", "program": "dft", "known_error": "In our tests on 74 crystals, 83 quadrupole couplings of various elements lay typically 10% from the measured ones, and within 25% four times in five, though small ones can be far off."}, "notes": ["The gradients are for atoms at rest. Vzz is the tensor's principal value of largest size. A coupling is the size of eQVzz/h, for the isotope's tabulated quadrupole moment Q (Stone, IAEA, INDC(NDS)-0833, 2021). A site's number counts its element's sites in the structure's order.", "The remaining notes are on the crystal's structure and ground state.", "The gap in r²SCAN+rVV10 is typically 20 to 30% too narrow, by our tests."], "caution": "Some of these results are doubtful; see the notes after them.", "values": {"sites": {"Cs1": {"Vzz_1e21_V_per_m2": 4.51, "asymmetry": 0.91, "Vzz_axis": "towards a neighbouring Se", "isotope": "133Cs", "quadrupole_coupling_size_MHz": 0.374, "highest_NQR_line_MHz": 0.073}, "Cs2": {"Vzz_1e21_V_per_m2": 4.13, "asymmetry": 0.39, "Vzz_axis": "at 69° to its shortest bond (to Se)", "isotope": "133Cs", "quadrupole_coupling_size_MHz": 0.342, "highest_NQR_line_MHz": 0.072}, "Se1": {"Vzz_1e21_V_per_m2": -56.8, "asymmetry": 0.38}, "Se2": {"Vzz_1e21_V_per_m2": 66.1, "asymmetry": 0.18}, "Se3": {"Vzz_1e21_V_per_m2": -54.3, "asymmetry": 0.48}, "Se4": {"Vzz_1e21_V_per_m2": 63.4, "asymmetry": 0.18}, "Se5": {"Vzz_1e21_V_per_m2": -52.5, "asymmetry": 0.54}}}, "structure": {"cell": {"a": 7.037, "b": 7.422, "c": 18.608}, "sites": [["Cs", "4a", 0.0832, 0.252, 0.1591], ["Cs", "4a", 0.1132, 0.4178, 0.5135], ["Se", "4a", 0.0416, 0.6232, 0.7994], ["Se", "4a", 0.0661, 0.7553, 0.1605], ["Se", "4a", 0.0727, 0.3695, 0.8764], ["Se", "4a", 0.0981, 0.9229, 0.5183], ["Se", "4a", 0.2519, 0.8463, 0.8473]], "relaxed_in": "r²SCAN+rVV10", "starting_structure": "a calculated one from the Materials Project"}, "ground_state": {"method": "r²SCAN+rVV10", "program": "dft", "energy_above_hull_meV_per_atom": 0, "magnetic_order": "none"}, "notes_on_the_results": {"notes": ["Where the asymmetry is near 1, Vzz's sign and axis say little."]}, "run_times": {"this_property": ["r²SCAN+rVV10 single point with electric field gradients (28 atoms, 48 k-points): 51 s on 16 vCPUs (AMD EPYC)."]}}